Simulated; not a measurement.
{"formula": "Y4MgSe7", "space_group": "Cm", "property": "spontaneous polarisation and its reversal", "method": {"name": "r²SCAN+rVV10, by the Berry phase along a path from a relaxed non-polar structure, at 0 K", "program": "The DFT code, with our own scripts for that structure, the path, the branch and the barrier", "known_error": "In our tests on 22 ferroelectric phases, the polarisation at 0 K was typically 28% from the one measured at finite temperature and usually too high, by half or more in all five with barriers under 5 meV per atom. At worst it was 6.6 times the measured one in SrBi₂Ta₂O₉ and 3.5 times in Sn₂P₂S₆, or 1.9 and 2.3 times other published values, which we took up only after seeing those misses. No measurement tests the barrier or the field."}, "notes": ["The polarisation is the change from the reference, a non-polar structure halfway to the reversed crystal, on the one branch that the Berry phase follows over 7 points of a path from there to the crystal, which are interpolated and not relaxed. It is the charge that this route carries, and one that moves other atoms, or turns whole molecules, can give another size or the opposite sign.", "The components add as vectors along the cell's oblique axes, and so aren't projections.", "The reference was relaxed with its symmetry held, and is given with its own axes, origin and order of sites.", "The ideal field comes from the path's steepest slope of the energy against the polarisation, with the whole crystal turning over at once. Real crystals switch at far lower fields, by moving the walls between domains, if they don't break down first.", "The search went on to far references, which take a large shear, or a shift of over 1.2 Å for some atom or 0.56 Å as a root mean square.", "References were sought only in the crystal's primitive cell. An antipolar order that needs a larger cell wasn't tried, and could lie far lower, even below the crystal."], "caution": "Some of these results are doubtful; see the notes after them.", "values": {"spontaneous_polarisation_μC_per_cm2": 23.4, "switching_barrier_upper_bound_meV_per_atom": 26.0, "polar_well_depth_upper_bound_meV_per_atom": 10.0, "ideal_switching_field_upper_bound_MV_per_cm": 29.3, "its_components_along_the_axes_μC_per_cm2": {"a": 5.0, "c": 24.2}, "quanta_between_branches_μC_per_cm2": {"a": 70.2, "c": 64.3}, "shifts_along_the_polarisation_Å": {"Y1": 0.09, "Y2": 0.38, "Y3": 0.41, "Y4": 0.5, "Mg": 0.06, "Se1": -0.01, "Se2": 0.28, "Se3": 0.24, "Se4": -0.11, "Se5": -0.27, "Se6": -0.09, "Se7": -0.03}, "reference_band_gap_eV": 0.91, "reference_energy_above_the_crystal_meV_per_atom": 10.0, "reference_structure": {"space_group": "C2/m", "cell": {"a": 13.068, "b": 3.966, "c": 12.068, "beta": 104.78}, "sites": [["Y", "4i", 0.1126, 0, 0.4134], ["Y", "4i", 0.2999, 0, 0.1742], ["Mg", "2a", 0, 0, 0], ["Se", "2d", 0, 0.5, 0.5], ["Se", "4i", 0.0378, 0, 0.7943], ["Se", "4i", 0.2563, 0, 0.6458], ["Se", "4i", 0.3469, 0, 0.9501]]}}, "structure": {"cell": {"a": 13.087, "b": 3.947, "c": 11.987, "beta": 105.2}, "sites": [["Y", "2a", 0, 0, 0], ["Y", "2a", 0.1191, 0, 0.4373], ["Y", "2a", 0.3066, 0, 0.2003], ["Y", "2a", 0.693, 0, 0.7956], ["Mg", "2a", 0.8896, 0, 0.583], ["Se", "2a", 0.0361, 0, 0.7827], ["Se", "2a", 0.2728, 0, 0.6521], ["Se", "2a", 0.3386, 0, 0.9531], ["Se", "2a", 0.507, 0, 0.5177], ["Se", "2a", 0.6611, 0, 0.056], ["Se", "2a", 0.7492, 0, 0.3647], ["Se", "2a", 0.9657, 0, 0.2215]], "relaxed_in": "r²SCAN+rVV10", "starting_structure": "a calculated one from the Alexandria database"}, "ground_state": {"method": "r²SCAN+rVV10", "program": "dft", "energy_above_hull_meV_per_atom": 15, "magnetic_order": "none"}, "notes_on_the_results": {"notes": ["The shifts of the crystal's sites run from the reference to the crystal, and are measured from the mean of the Se atoms. The largest shift in any direction is 0.86 Å, of Y.", "The path has a hump, 45% of the way from the crystal to the reference. It may be far smaller or absent on a better path, and another route could be easier. Without the hump, the barrier would be the reference's own height.", "The path has a gap at every point that was calculated.", "A far one, in space group P2/m, lies 211 meV per atom above the crystal. It gives no polarisation, since it has no gap, or one under 0.15 eV, in r²SCAN+rVV10 (whose gaps are usually too narrow).", "The remaining notes are on the crystal's structure and ground state.", "At its size, the gap in r²SCAN+rVV10 is typically 20 to 40% too narrow, by our tests, and can be under half the real one."]}, "run_times": {"this_property": ["r²SCAN+rVV10 relaxation, 4 runs (12 atoms): from 14 s (80 k-points, 4 steps) to 36 s (80 k-points, 12 steps) on 16 vCPUs (AMD EPYC), summing to 1.8 min.", "r²SCAN+rVV10 single point, 2 runs (12 atoms): 9 s (120 k-points) and 16 s (252 k-points) on 16 vCPUs (AMD EPYC).", "r²SCAN+rVV10 single point with band energies, 4 runs (12 atoms, 80 k-points): from 8 s (bands at 20 k-points) to 16 s (bands at 139 k-points) on 16 vCPUs (AMD EPYC), summing to 42 s.", "r²SCAN+rVV10 single point with Berry-phase polarisation, 7 runs (12 atoms, 7×7×7 k-mesh): 19 to 44 s each on 16 vCPUs (AMD EPYC), summing to 3.9 min.", "Together these used 1.8 vCPU-hours."]}}